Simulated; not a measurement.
{"formula": "Al11O15N", "space_group": "P1", "property": "point defect", "of": {"defect": "S on N's site"}, "method": {"name": "r²SCAN supercell at one k-point, searched from several starting structures in PBEsol, relaxed in VASP, given its energies by single points in our DFT code, corrected for its size, and set against HSE06's band edges", "program": "VASP 6.6.1 for the supercells' structures, with our DFT code for their energies, our DFT code for the band edges and the permittivity, and pydefect 0.10.1 for the correction", "known_error": "Twenty donors' levels were 0.15 eV from measured ones on average, but the seven deeper than 0.1 eV were 0.4 off and the worst 1.4; formation energies were 0.5 eV off for Schottky and Frenkel pairs, nearly all in halides, and a like calculation of neutral oxygen vacancies was 0.8 eV off. All those tests but the oxygen vacancies' had VASP's energies for the supercells, and not our DFT code's. The cells weren't relaxed again in our DFT code, which would usually change the energies only slightly."}, "notes": ["Charges from +1 to −1 were calculated, in a supercell of 108 atoms whose images lie 11.1 Å apart. There, at one mean-value k-point, away from Γ, VASP relaxed eleven defect structures with PBEsol, and then, with r²SCAN, the best at each charge that the defect held. A relaxation stops, often at its first step in the second functional, once it is predicted to gain under 4 meV more in the first or 8 meV in the second, and that gain is counted. One that runs out of steps may have up to 50 meV left. The size correction (after Kumagai and Oba) uses a static permittivity of 8.5 to 9.1 by axis.", "But for a few atoms, the crystal's cell is nearly 2 copies of a smaller one. The smaller cell's bands and phonon branches are folded into this one's zone, so a gap may be direct, or a state or mode lie at Γ, only by that folding.", "The remaining notes are on the crystal's structure and ground state.", "The gap in r²SCAN is typically 20 to 30% too narrow, by our tests."], "caution": "Some of these results are doubtful; see the notes after them.", "values": {"host_band_gap_eV": 5.96, "stable_charges": [1, 0], "further_charges_may_be_stable": true, "transition_levels": [{"charges": "+1/0", "above_valence_band_eV": null, "below_conduction_band_eV": null}], "formation_energy_with_fermi_level_at_valence_band_top_eV": {"+1": -1.19, "0": null, "-1": 9.73}, "formation_energy_with_fermi_level_in_mid_gap_eV": 1.79, "growth_for_these_energies": {"favours_the_defect": "most", "chemical_potentials_from_elements_at_0_K_eV": {"S": -2.07, "N": -3.26}, "in_equilibrium_with": ["the phases into which the crystal would decompose, in its place", "elemental Al", "solid AlN from the Materials Project", "solid Al₂S₃ from the Materials Project"]}, "unpaired_electrons": {"+1": 0, "0": 1}}, "structure": {"cell": {"a": 5.58, "b": 5.642, "c": 7.872, "alpha": 89.85, "beta": 88.84, "gamma": 89.77}, "sites": [["Al", "1a", 0, 0, 0], ["Al", "1a", 0.0009, 0.4875, 0.0002], ["Al", "1a", 0.0145, 0.2455, 0.6168], ["Al", "1a", 0.0311, 0.7396, 0.3555], ["Al", "1a", 0.2668, 0.2421, 0.2382], ["Al", "1a", 0.2721, 0.7498, 0.7372], ["Al", "1a", 0.5007, 0.745, 0.1191], ["Al", "1a", 0.5196, 0.236, 0.8568], ["Al", "1a", 0.5343, 0.002, 0.4844], ["Al", "1a", 0.5328, 0.4884, 0.4743], ["Al", "1a", 0.7596, 0.7499, 0.738], ["O", "1a", 0.0163, 0.9745, 0.7453], ["O", "1a", 0.0171, 0.5157, 0.7461], ["O", "1a", 0.035, 0.4869, 0.2278], ["O", "1a", 0.0365, 0.9951, 0.2283], ["O", "1a", 0.242, 0.7405, 0.978], ["O", "1a", 0.2484, 0.2436, 0.9927], ["O", "1a", 0.2812, 0.2465, 0.4818], ["O", "1a", 0.283, 0.7342, 0.4968], ["O", "1a", 0.497, 0.4889, 0.245], ["O", "1a", 0.4975, 0.9958, 0.2508], ["O", "1a", 0.5161, 0.5079, 0.7297], ["O", "1a", 0.7531, 0.2488, 0.4987], ["O", "1a", 0.7619, 0.7383, 0.4896], ["O", "1a", 0.7754, 0.7425, 0.9853], ["O", "1a", 0.7877, 0.2458, 0.972], ["N", "1a", 0.5149, 0.9737, 0.727]], "relaxed_in": "r²SCAN", "starting_structure": "a calculated one from the Materials Project"}, "ground_state": {"method": "r²SCAN", "program": "our DFT code", "energy_above_hull_meV_per_atom": 53, "magnetic_order": "none"}, "notes_on_the_results": {"notes": ["Aligned by the mean electrostatic potential, HSE06's valence-band top lies 0.82 eV below r²SCAN's, and its conduction-band bottom 0.07 eV above r²SCAN's, whose gap is 5.06 eV with the supercell's settings. Unless it is said below, a deep level stays put while those edges move, so its depth changes by that edge's shift.", "The formation energies and levels are from single points in our DFT code with r²SCAN, at the same k-point, on the structures that VASP relaxed: the perfect cell's and the defect's at charges of +1, 0 and −1, and also as the trapped electron distorts it. The elements' energies are our DFT code's too, as the chemical potentials are. The structures, the spins, the orbitals that decide which states count and the relaxation that follows a capture are VASP's. So are r²SCAN's own gap and band edges above.", "It isn't known whether the defect can turn negative.", "At a charge of +1, it has 4 Al at 2.13 to 2.24 Å, where N had 4 Al at 1.80 to 1.92 Å. At a charge of 0 the defect has the localised electron. 25% of its orbital is on one Al, with 53% in all on six O and 11% on another Al nearby. The first Al's 3 bonds to O, of 1.72 to 1.79 Å, lengthen by between 0.04 and 0.07 Å, and its bond to S, of 2.13 Å, lengthens by 0.12 Å. The Al moves 0.21 Å relative to those neighbours.", "These energies put the crystal 53 meV per atom above its competing phases of other formulas, so it is taken as level with them, which narrows the chemical potentials' range or fixes them.", "The following capture's numbers are only for information, and aren't settled, since the energy of one of its two charges isn't. At a charge of 0 the defect can capture a hole from the valence-band top, which frees 4.31 eV. The atoms then move, by 2.3 amu^½ Å in mass-weighted distance, and give 2.19 eV to phonons, so the emission peaks at 2.12 eV. Of that relaxation, 0.40 eV is the correction for the cell's size, mostly for the ions' polarisation beyond it. The motion and its forces are only those within the cell. By the forces that set off that motion, the phonons' mean energy is 79 meV, and so the Huang–Rhys factor is 28. That makes the band 0.98 eV wide at half its height in the cold, and 1.03 eV at 300 K. The two states' parabolas cross 0.51 eV up, which is the classical barrier to capture without light. Any error in HSE06's gap passes into these energies.", "At a charge of 0 the electron is loosely trapped. In our tests such ones came out up to 1.1 eV deeper than in HSE06, so that charge's energy and levels aren't settled.", "These numbers aren't settled, and are only for information. With the Fermi level at the valence-band top, the formation energy came out at 3.12 eV at a charge of 0. A localised carrier's energy is from an orbital of the distorted cell without it, and moves with its band edge from r²SCAN to HSE06. Counted from the valence-band top, the runs put the level (+1/0) at 4.31 eV.", "N₂ and O₂ are taken as no richer than at 1000 K and 1 bar, and all else is at 0 K. With the Fermi level less than 1.19 eV above the valence-band top its energy is below zero, so it would form until it had pushed the Fermi level back. No growth is in equilibrium with so unstable a crystal. Its own atoms' chemical potentials are on average 0.05 eV higher than those that are used, and one element's may be many times that, which would shift the formation energies, but not the levels. The supercell's shape and volume were held, and the strain around this S reaches its images, so the formation energies may be too high or too low.", "Only the nearest neighbours are listed, so longer bonds may be left out. HSE06 often makes so wide a gap too narrow, by a few tenths of an eV or, in the widest, by over 2 eV, so levels may lie further from one edge or both than is given, and one just inside the true gap may be missed. The edges' error also passes into the formation energies of charged states, and of those with a shallow or localised carrier."]}, "run_times": {"this_property": ["Our DFT code, r²SCAN single point (27 atoms, 36 k-points): 31 s on 4 vCPUs (Intel Xeon Platinum 8375C).", "Our DFT code, HSE06 single point with band energies (27 atoms, 24 k-points, bands at 1 k-point): 1.7 min on 16 vCPUs (AMD EPYC).", "Our DFT code, r²SCAN single point with band energies (27 atoms, 72 k-points, bands at 4 k-points): 13 s on 16 vCPUs (AMD EPYC).", "Our DFT code, r²SCAN DFPT Γ-point phonons, permittivity and Born charges with their ground state (27 atoms, 36 k-points, further k-points of its own for the field's response): 62 s on 16 vCPUs (AMD EPYC).", "pydefect, finite-size charge corrections, 16 runs: 2 to 3 s each on 4 vCPUs (AMD EPYC), summing to 36 s.", "Our DFT code, r²SCAN single point, 5 runs (108 atoms, 1 k-point): from 38 s to 2.2 min (spin-polarised) on 4 vCPUs (Intel Xeon), summing to 6.4 min.", "Our DFT code, r²SCAN single point with band energies (27 atoms, 72 k-points, bands at 14 k-points): 99 s on 4 vCPUs (Intel Xeon).", "Its runs, timed or not, include those on the perfect crystal, and any on an element, but not those behind its hull of competing phases."]}}